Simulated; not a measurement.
{"formula": "Y3Hf3Rh9Si2", "space_group": "P-62m", "property": "relaxed structure and formation energy", "method": {"name": "r²SCAN", "program": "dft", "known_error": "On alloys and other crystals with few anions or none in our tests, it missed measured formation enthalpies by 0.05 eV per atom and volumes by 1.5% on average. Its competing phases and elements may have used any of our builds. Put on one zero, their energies agreed within 0.13 meV per atom in nine of ten, but about one magnetic run in fifty ended in another state."}, "notes": ["A learned potential took the relaxation's first steps, and DFT finished it. No distortion of lower symmetry was looked for, except any that an order of spins or orbitals brings, so the crystal may be unstable against one.", "The values with spin–orbit coupling rest on a further run, with no atom moved. All the others leave it out.", "The hull is built from a list of measured and predicted phases of these elements, in the same method. Most of those were relaxed by a learned potential and then loosely by DFT, which in a few left the potential's cell as it was.", "In our tests the cohesive energies of 22 transition metals missed by 0.4 eV per atom on average, and a compound carries its elements' errors in proportion.", "The states at the Fermi level are averaged over about 0.1 eV.", "A label such as Rh1 counts that element's sites, in the structure's order.", "The formation energy is relative to hcp Y (ferromagnetic in r²SCAN, unlike the real metal; the moments lower that metal by about 40 meV per Y atom), hcp Hf, fcc Rh and diamond Si.", "Our list of phases has no other structure of this formula, so none was compared."], "values": {"formation_energy_eV_per_atom": -1.028, "energy_above_hull_meV_per_atom": 0, "cohesive_energy_eV_per_atom": 6.31, "band_gap_eV": 0.0, "states_at_fermi_level_per_eV_per_atom": 0.25, "unenhanced_sommerfeld_coefficient_mJ_per_K2_per_mol_of_atoms": 0.58, "density_g_per_cm3": 10.19, "volume_Å3_per_atom": 17.1, "magnetic_order": "none", "formation_energy_with_spin_orbit_eV_per_atom": -1.028, "band_gap_with_spin_orbit_eV": 0.0, "states_at_fermi_level_with_spin_orbit_per_eV_per_atom": 0.25, "dimensions_of_bonding": 3, "is_polar": false, "nearest_neighbours_Å": {"Rh–Si": 2.41, "Hf–Rh": 2.67, "Y–Si": 2.98}, "neighbours": {"Y": "2 Si at 2.98 Å, 10 Rh (2 at 2.98, 4 at 3.08 and 4 at 3.14 Å), 2 Y at 3.46 Å and 3 Hf (2 at 3.50 and 1 at 3.54 Å)", "Hf": "8 Rh (4 at 2.67 and 4 at 2.81 Å), 2 Hf at 3.46 Å and 3 Y (2 at 3.50 and 1 at 3.54 Å)", "Rh1": "4 Hf at 2.67 Å, 4 Rh (2 at 2.78 and 2 at 3.02 Å) and 2 Y at 2.98 Å", "Rh2": "2 Si at 2.41 Å (92° apart), 2 Hf at 2.81 Å, 3 Rh (2 at 2.90 and 1 at 3.02 Å) and 4 Y (2 at 3.08 and 2 at 3.14 Å)", "Si": "6 Rh at 2.41 Å and 3 Y at 2.98 Å"}, "shortest_distances_of_other_pairs_Å": {"Si–Si": 3.46, "Hf–Si": 3.88}, "lowest_mixture_of_other_formulas": [{"formula": "YRh2Si", "space_group": "Cmcm", "share_of_atoms": 0.471, "formation_energy_eV_per_atom": -1.097, "structure_is_by_analogy": true}, {"formula": "Hf2Rh3", "space_group": "C2/m", "share_of_atoms": 0.294, "formation_energy_eV_per_atom": -0.948, "structure_is_by_analogy": true}, {"formula": "HfRh", "space_group": "Cmcm", "share_of_atoms": 0.118, "formation_energy_eV_per_atom": -0.946, "structure_is_by_analogy": true}, {"formula": "YRh", "space_group": "Pm-3m", "share_of_atoms": 0.118, "formation_energy_eV_per_atom": -0.874, "structure_is_from": "the Materials Project"}], "energy_above_that_mixture_meV_per_atom": -19}, "structure": {"cell": {"a": 9.847, "c": 3.462}, "sites": [["Y", "3f", 0.4096, 0, 0], ["Hf", "3f", 0.7688, 0, 0], ["Rh", "3g", 0.1632, 0, 0.5], ["Rh", "6k", 0.186, 0.705, 0.5], ["Si", "2c", "1/3", "2/3", 0]], "relaxed_in": "r²SCAN", "before_relaxation": {"source": "a guess, made by putting other elements into another crystal's structure, and relaxing or resizing it with learned potentials", "space_group": "P-62m", "cell": {"a": 9.842, "c": 3.466}, "sites": [["Y", "3f", 0.4095, 0, 0], ["Hf", "3f", 0.769, 0, 0], ["Rh", "3g", 0.1657, 0, 0.5], ["Rh", "6k", 0.1848, 0.7045, 0.5], ["Si", "2c", "1/3", "2/3", 0]]}}, "notes_on_the_results": {"notes": ["The relaxed crystal is itself among the listed phases, one built by analogy with a form of Ho₃Rh₉Sn₃Si₂.", "No lower state came from starting with parallel spins.", "Its electrons could fill whole bands, but these overlap the next by at least 1.67 eV."]}, "run_times": {"relaxation_and_ground_state": ["The learned potential PET-MAD, first guess at the structure, which DFT may not use (17 atoms): 11 s on 4 vCPUs (Intel Xeon).", "r²SCAN single point, 5 runs (17 atoms): from 27 s (160 k-points, light settings) to 53 s (350 k-points) on 4 vCPUs (AMD EPYC), summing to 3.4 min.", "r²SCAN relaxation, 2 runs (17 atoms): 16 s (176 k-points, 5 steps) and 26 s (350 k-points, 4 steps) on 16 vCPUs.", "r²SCAN single point with band energies (17 atoms, 176 k-points, bands at 104 k-points): 34 s on 16 vCPUs (AMD EPYC).", "r²SCAN single point with density of states (17 atoms, 81 k-points, 648-point k-mesh for the density of states): 17 s on 16 vCPUs (AMD EPYC).", "r²SCAN+SOC single point with density of states (17 atoms, 81 k-points, 648-point k-mesh for the density of states): 60 s on 16 vCPUs (AMD EPYC).", "Together these used 55 vCPU-minutes."]}}